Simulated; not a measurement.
{"material": "amorphous SiO₂/largely crystalline HfO₂ with an oxide layer of 50% Mg and 50% Tm, at 3.6×10¹⁴ cations/cm²", "family": "thinner and thicker dipole layers between amorphous silica and largely crystalline hafnia", "design": {"dopant": "Mg", "codopant": "Tm", "share": 50, "cations": 4}, "added_cations_1e14_per_cm2": {"Mg": 1.81, "Tm": 1.81}, "method": "Learned potentials made this structure. NEP89 quenched the two films, and PET-MAD relaxed them, and then, with every mass set to 25 u, melted the middle of the stack at 5000 K, held it at 3200 K for 4.5 ps, cooled it to 1400 K in 9 ps and then to 100 K, and relaxed it. r²SCAN in our DFT code at 500 eV (PAW, Γ point, dipole correction) then relaxed it for up to 12 steps, towards 0.12 eV/Å. Atoms tagged 0 stayed where the potentials put them, and those tagged 2 moved as one body. The undoped stacks' and crystalline oxides' values were calculated beforehand in our DFT code, with the same PAW files. A threshold shift is the vacuum step of a blank, which is the same stack with a layer of HfO₂, less this stack's. The learned potential is poor for open 4f shells, so it melted Lu in place of Tm, and only the DFT relaxation tells the two apart. There Tm is trivalent, with its 4f electrons held in the core, so their levels are left out of the gap. The blank's layer has as many cations as this one. What HSE06 adds to the blank is taken from a blank with eight. No cell was tested for whether bonds still join the silica to the hafnia.", "check_against_measurements": "At this dose the method failed its check. With La, Al and Y, mean shifts from the blank were 0.165 V off, where predicting no shift gives 0.166, though the three came out in the measured order. From the stack with no layer, which wasn't the check's zero, they were 0.05 V off. The measured values were interpolated or scaled from other doses, and the other elements and quantities are unchecked at this one. Measured with Mg alone, in other stacks: −0.2 V (Ritzenthaler et al., ICICDT 2015) and −0.5 V (Sato et al., VLSI Symposium 2008), both at unknown doses. No measured shift was compared for Tm.", "limits": "There is no silicon channel, gate metal or fixed charge, and the layer was put at the interface by hand. The potentials have no explicit long-range electrostatics. PET-MAD's energies favour large dipoles more than r²SCAN's do, so it probably exaggerates differences between layers. The slab's free faces can set its gap. The melt's height is fixed by an assumed volume for each oxide, which the added thickness mostly repeats.", "note": "This is one small glass. Its step scatters from glass to glass by 0.6 to 1.2 V, depending on the layer, so only the mean of many is a prediction. A state's shares are as our DFT code divides it among the atoms, and another division would give other shares.", "caution": "Some of these results are doubtful; see the notes after them.", "zero_of_the_shifts": "The blank only adds HfO₂ to HfO₂, which should shift nothing, yet its vacuum step lies 0.21 ± 0.05 V from that of the stack with no layer, for an unknown cause. So the zero of these shifts is unsure by about that much, and those from the blank were mostly more negative than the measured ones.", "threshold_shift_of_all_cells_V": {"mean": -0.26, "standard_error": 0.084, "cells": 127, "mean_from_the_stack_with_no_layer": -0.047}, "r2SCAN": {"vacuum_step_hafnia_less_silica_eV": -0.287, "slab_gap_eV": 3.085, "highest_filled_state_shares": {"O": 0.95, "Si": 0.02, "Hf": 0.02, "Tm": 0.01, "Mg": 0.01}, "lowest_empty_state_shares": {"O": 0.55, "Si": 0.44, "Hf": 0.0, "Tm": 0.01, "Mg": 0.0}, "threshold_shift_V": -0.962, "largest_force_left_eV_per_angstrom": 0.101, "dopants": {"Mg": {"effective_coordination_number": 3.88, "oxygen_bond_angstrom": 1.946, "share_of_its_oxygens_on_Si": 0.75, "share_of_its_oxygens_on_Hf": 0.62}, "Tm": {"effective_coordination_number": 4.76, "oxygen_bond_angstrom": 2.204, "share_of_its_oxygens_on_Si": 0.78, "share_of_its_oxygens_on_Hf": 0.33}}, "Si_O_Si_bridges": 40, "oxygens_on_one_Si": 15, "O_O_bonds": 0}, "structure_from_the_learned_potentials": {"cell_angstrom": [10.5, 10.5, 28.0], "elements": "O O O O O O O O O O Si O O Si O Si O Si Si Si O O Si O Si Si O O O O O O O O O Si Si Si Si O O O O Si Si Si Si O O O O O O Si O Si Si Si O Si Si O O O Si O O O O O O O Hf O O Hf O O O Hf Hf O Hf O Hf Hf Hf Hf O Hf O O Hf O O O Hf Hf Hf O O O O O O O O O O O O Hf Hf O Hf Hf O O O Hf O O Hf O O O O O Hf O O O O O O Hf O O Hf O O O O Hf Tm Tm O O Mg O O Mg O", "tags": "000000101001100110010111001110000001011111110011010100101011101010111111111211222211112211212122112222211112221211221211111121212122122122112222111111111", "positions_angstrom": [[5.554, 1.892, 6.457], [6.562, 4.452, 5.949], [10.26, 9.547, 7.894], [0.335, 1.472, 9.013], [4.855, 10.169, 7.822], [3.696, 0.195, 5.481], [9.71, 2.34, 11.597], [0.95, 10.071, 5.568], [10.259, 6.706, 10.729], [6.982, 8.707, 7.922], [5.445, 3.518, 6.751], [3.733, 4.832, 14.437], [4.445, 0.647, 11.562], [2.313, 3.588, 6.385], [0.058, 5.784, 8.16], [3.502, 7.29, 9.905], [5.412, 0.22, 14.696], [0.138, 5.9, 6.546], [1.889, 1.726, 8.617], [5.845, 9.217, 14.353], [4.656, 7.613, 8.727], [1.982, 7.213, 9.311], [1.536, 0.824, 14.316], [8.257, 3.871, 9.6], [2.177, 0.62, 5.941], [10.296, 10.442, 9.223], [0.944, 4.916, 17.78], [2.282, 1.137, 12.832], [7.611, 1.128, 13.293], [8.821, 9.131, 5.864], [3.919, 3.954, 6.293], [5.776, 3.847, 8.341], [0.394, 7.495, 6.196], [2.238, 0.575, 7.549], [6.264, 9.827, 5.681], [4.822, 9.519, 11.414], [7.304, 8.705, 6.309], [3.096, 1.663, 11.557], [0.752, 6.122, 9.595], [1.655, 6.905, 14.71], [7.334, 1.687, 10.579], [6.328, 5.369, 10.489], [3.585, 8.563, 10.959], [2.632, 4.771, 11.282], [7.601, 5.665, 6.391], [6.919, 4.729, 9.145], [9.552, 6.989, 12.215], [5.586, 9.035, 12.719], [7.612, 5.646, 8.014], [3.705, 5.89, 10.722], [9.173, 5.46, 5.945], [7.871, 3.936, 12.147], [2.057, 3.175, 7.932], [10.387, 9.056, 6.352], [9.76, 9.953, 10.554], [5.102, 0.3, 6.337], [5.133, 4.209, 14.077], [5.566, 8.991, 8.687], [1.954, 5.302, 12.622], [1.084, 5.601, 13.973], [8.36, 2.857, 10.875], [7.103, 7.134, 5.854], [7.976, 6.609, 12.051], [1.957, 2.213, 5.518], [7.004, 5.342, 11.986], [1.336, 4.87, 6.035], [5.876, 9.477, 10.183], [5.888, 5.36, 13.125], [5.281, 2.76, 13.274], [1.454, 4.754, 10.151], [2.597, 1.38, 10.023], [7.434, 8.925, 14.698], [8.11, 8.433, 16.512], [9.725, 8.451, 12.776], [6.511, 3.909, 18.122], [1.338, 7.225, 20.987], [3.286, 3.288, 11.496], [8.273, 1.705, 18.889], [8.338, 5.859, 22.463], [10.089, 4.56, 22.092], [4.841, 1.976, 20.99], [4.841, 5.856, 22.459], [10.179, 0.721, 18.328], [8.319, 7.204, 18.887], [1.572, 8.545, 16.318], [8.129, 3.097, 17.227], [6.587, 9.809, 22.089], [6.591, 4.563, 22.09], [1.148, 9.848, 17.892], [6.806, 5.763, 18.366], [6.587, 8.336, 20.697], [1.496, 9.762, 14.762], [1.338, 1.974, 20.991], [6.474, 9.449, 17.168], [1.337, 8.665, 22.512], [8.336, 0.607, 22.466], [2.873, 5.68, 18.334], [10.108, 6.333, 18.276], [10.086, 9.81, 22.09], [3.089, 3.086, 20.705], [10.089, 3.086, 20.704], [8.335, 8.666, 22.509], [4.842, 3.416, 22.516], [8.717, 5.024, 17.592], [1.413, 7.116, 18.908], [1.57, 1.759, 18.771], [4.708, 1.586, 18.776], [4.835, 0.607, 22.462], [10.089, 8.336, 20.7], [3.088, 8.337, 20.7], [6.618, 6.986, 16.792], [8.338, 7.224, 20.984], [3.099, 0.297, 18.415], [10.077, 5.788, 13.279], [4.838, 7.224, 20.985], [3.09, 4.56, 22.092], [3.102, 7.022, 16.804], [1.339, 5.855, 22.46], [4.72, 9.551, 18.874], [6.371, 0.505, 18.419], [10.119, 7.628, 16.683], [4.876, 8.128, 15.078], [1.51, 3.255, 16.694], [3.201, 3.969, 17.451], [8.339, 3.417, 22.516], [8.356, 2.95, 15.214], [10.086, 5.807, 20.504], [8.936, 10.005, 17.416], [8.339, 1.974, 20.991], [6.787, 1.557, 16.788], [1.338, 3.414, 22.519], [3.081, 0.558, 20.505], [3.336, 9.579, 16.793], [3.088, 5.809, 20.505], [10.084, 0.558, 20.506], [4.85, 8.231, 17.288], [4.838, 8.664, 22.513], [6.586, 0.558, 20.505], [6.528, 1.903, 14.834], [4.828, 6.683, 18.757], [1.335, 0.606, 22.464], [6.59, 5.808, 20.502], [6.591, 3.087, 20.702], [3.087, 9.812, 22.09], [9.27, 0.028, 12.603], [9.63, 3.224, 13.644], [2.131, 1.728, 15.515], [10.157, 2.369, 17.152], [6.16, 1.583, 12.022], [10.493, 1.22, 13.94], [0.816, 4.231, 14.86], [3.637, 6.645, 14.862], [5.965, 3.797, 15.383]]}, "structure_after_r2SCAN": {"cell_angstrom": [10.5, 10.5, 28.0], "elements": "O O O O O O O O O O Si O O Si O Si O Si Si Si O O Si O Si Si O O O O O O O O O Si Si Si Si O O O O Si Si Si Si O O O O O O Si O Si Si Si O Si Si O O O Si O O O O O O O Hf O O Hf O O O Hf Hf O Hf O Hf Hf Hf Hf O Hf O O Hf O O O Hf Hf Hf O O O O O O O O O O O O Hf Hf O Hf Hf O O O Hf O O Hf O O O O O Hf O O O O O O Hf O O Hf O O O O Hf Tm Tm O O Mg O O Mg O", "tags": "000000101001100110010111001110000001011111110011010100101011101010111111111211222211112211212122112222211112221211221211111121212122122122112222111111111", "positions_angstrom": [[5.554, 1.892, 6.457], [6.562, 4.452, 5.949], [10.26, 9.547, 7.894], [0.335, 1.472, 9.013], [4.855, 10.169, 7.822], [3.696, 0.195, 5.481], [9.717, 2.374, 11.554], [0.95, 10.071, 5.568], [10.289, 6.753, 10.702], [6.982, 8.707, 7.922], [5.445, 3.518, 6.751], [3.751, 4.976, 14.352], [4.445, 0.681, 11.55], [2.313, 3.588, 6.385], [0.058, 5.784, 8.16], [3.511, 7.309, 9.904], [5.502, 0.359, 14.638], [0.138, 5.9, 6.546], [1.889, 1.726, 8.617], [5.954, 9.359, 14.301], [4.656, 7.613, 8.727], [1.997, 7.24, 9.296], [1.56, 0.945, 14.3], [8.265, 3.886, 9.574], [2.177, 0.62, 5.941], [10.296, 10.442, 9.223], [1.077, 5.112, 17.661], [2.278, 1.188, 12.798], [7.678, 1.291, 13.27], [8.821, 9.131, 5.864], [3.919, 3.954, 6.293], [5.776, 3.847, 8.341], [0.394, 7.495, 6.196], [2.238, 0.575, 7.549], [6.264, 9.827, 5.681], [4.84, 9.564, 11.396], [7.304, 8.705, 6.309], [3.106, 1.698, 11.53], [0.77, 6.149, 9.577], [1.738, 7.029, 14.624], [7.289, 1.762, 10.571], [6.355, 5.414, 10.474], [3.615, 8.576, 10.97], [2.645, 4.801, 11.245], [7.601, 5.665, 6.391], [6.919, 4.729, 9.145], [9.599, 7.061, 12.184], [5.682, 9.147, 12.676], [7.612, 5.646, 8.014], [3.727, 5.906, 10.694], [9.173, 5.46, 5.945], [7.923, 4.026, 12.119], [2.057, 3.175, 7.932], [10.387, 9.056, 6.352], [9.682, 10.0, 10.537], [5.102, 0.3, 6.337], [5.149, 4.329, 14.023], [5.566, 8.991, 8.687], [1.955, 5.352, 12.563], [1.151, 5.708, 13.937], [8.356, 2.897, 10.869], [7.103, 7.134, 5.854], [8.022, 6.698, 12.009], [1.957, 2.213, 5.518], [7.05, 5.429, 11.96], [1.336, 4.87, 6.035], [5.882, 9.512, 10.162], [5.944, 5.478, 13.103], [5.302, 2.888, 13.215], [1.469, 4.778, 10.115], [2.614, 1.374, 10.006], [7.552, 9.086, 14.622], [8.239, 8.585, 16.45], [9.812, 8.519, 12.74], [6.636, 4.086, 18.058], [1.46, 7.409, 20.895], [3.281, 3.316, 11.447], [8.389, 1.87, 18.806], [8.459, 6.044, 22.371], [10.21, 4.744, 22.0], [4.962, 2.16, 20.898], [4.962, 6.041, 22.367], [10.293, 0.888, 18.241], [8.441, 7.411, 18.781], [1.679, 8.681, 16.304], [8.25, 3.272, 17.162], [6.708, 9.993, 21.997], [6.712, 4.748, 21.998], [1.274, 10.023, 17.844], [6.929, 5.938, 18.28], [6.708, 8.52, 20.605], [1.514, 9.89, 14.745], [1.459, 2.158, 20.899], [6.618, 9.594, 17.126], [1.458, 8.849, 22.42], [8.458, 0.791, 22.374], [3.0, 5.842, 18.248], [10.231, 6.502, 18.201], [10.208, 9.995, 21.998], [3.211, 3.27, 20.613], [10.21, 3.27, 20.612], [8.457, 8.85, 22.417], [4.963, 3.6, 22.424], [8.837, 5.193, 17.539], [1.537, 7.303, 18.808], [1.689, 1.954, 18.667], [4.834, 1.766, 18.675], [4.956, 0.791, 22.37], [10.21, 8.52, 20.608], [3.21, 8.522, 20.608], [6.736, 7.142, 16.695], [8.459, 7.408, 20.892], [3.229, 0.479, 18.326], [10.123, 5.876, 13.259], [4.959, 7.409, 20.893], [3.211, 4.744, 22.0], [3.23, 7.166, 16.716], [1.46, 6.04, 22.368], [4.831, 9.733, 18.79], [6.493, 0.675, 18.347], [10.233, 7.787, 16.617], [4.991, 8.271, 15.024], [1.628, 3.403, 16.662], [3.327, 4.12, 17.402], [8.461, 3.601, 22.424], [8.394, 3.159, 15.148], [10.207, 5.992, 20.412], [9.079, 10.19, 17.29], [8.46, 2.158, 20.899], [6.906, 1.721, 16.727], [1.459, 3.598, 22.427], [3.202, 0.742, 20.413], [3.445, 9.729, 16.72], [3.21, 5.993, 20.413], [10.205, 0.742, 20.414], [4.973, 8.398, 17.213], [4.959, 8.849, 22.421], [6.707, 0.743, 20.413], [6.59, 2.074, 14.805], [4.948, 6.866, 18.677], [1.457, 0.79, 22.372], [6.711, 5.993, 20.41], [6.712, 3.271, 20.61], [3.208, 9.996, 21.998], [9.304, 0.107, 12.624], [9.685, 3.372, 13.58], [2.2, 1.86, 15.464], [10.261, 2.545, 17.079], [6.159, 1.615, 12.04], [10.522, 1.359, 13.941], [0.881, 4.349, 14.826], [3.724, 6.803, 14.778], [5.948, 3.924, 15.35]]}, "notes_on_the_results": {"known_limit": "Where our DFT code holds a lanthanide's 4f shell in the core, it uses pslibrary's PAW files with an added f projector. That projector was set by agreement with VASP, so a repeat in VASP isn't wholly independent. "}, "run_times": ["melt and quench of 2 cells with the learned potential PET-MAD, 64 runs (153 atoms): 1,889 to 3,567 s each on 4 vCPUs (AMD EPYC, Intel Xeon).", "r²SCAN relaxation in our DFT code, 128 runs (153 atoms): 100 to 646 s each on 16 vCPUs (AMD EPYC, Intel Xeon).", "HSE06 single point in our DFT code, 4 runs (153 atoms): 414 to 759 s each on 16 vCPUs (AMD EPYC)."]}